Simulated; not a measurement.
{"formula": "V2Se9", "space_group": "C2/c", "property": "core-level shift in X-ray photoemission", "of": {"line": "Se 3d", "reference": "2H-NbSe₂, in space group 194"}, "method": {"name": "r²SCAN without spin–orbit coupling, with a core electron taken out of one atom in a supercell of 88 atoms, and the valence electrons relaxed (ΔSCF). Our own script subtracts the reference crystal's result", "program": "VASP 6.6.1, with our DFT code and pydefect 0.10.1 for a charged supercell's images", "known_error": "Our only tests on magnets were ten lines of Fe, Co, Ni, NiO, Co₃Sn₂S₂, CuBi₂O₄ and VN (to which r²SCAN gives moments), of which divalent Cu's lay 1.5 eV below the measured one, and the others from 0.7 below to 0.4 above, while in ionic oxides without moments most lines were about 1 eV too high."}, "notes": ["The spins were started in the crystal's antiferromagnetic order. The reference, 2H-NbSe₂, is calculated with no moments allowed, so any shift includes what the moments themselves do.", "The hole leaves the supercell charged. The screening part includes a correction of +0.16 eV for its periodic images, with the electrons' permittivity of 7.5 to 12.5 that our DFT code gives in PBEsol+U.", "Counted from the valence band's top, as the known error's measurements of such crystals are too, a shift tells as much of that top as of the atom's charge. Counted from the Fermi level, as most spectra are, the line would lie higher by up to that top's real distance from the conduction band. The top is r²SCAN's, whose error differs between kinds of state, so a small shift between two crystals with unlike tops may be the functional's.", "The sites of Se are numbered as the structure lists them, and a value without a site is the mean over its atoms.", "A positive shift is a higher binding energy than the reference's. The initial-state part is from the level's depth in the ground state, and the screening part is positive where the hole is screened less well than in the reference. Satellites, vibrations and surfaces are left out.", "The level's depth is from the crystal's own cell, and the screening part from two runs of the supercell with the same settings, with the hole and without. There the hole's atom is a species of its own, and the others may have softer PAW files.", "The reference was calculated at its measured structure.", "The remaining notes are on the crystal's structure and ground state.", "Without a U, the gap in r²SCAN+rVV10 of a compound with moments on an open d shell can be several times too narrow.", "r²SCAN+rVV10 can choose the wrong magnetic order, or give one to a crystal that really has none."], "structure": {"cell": {"a": 10.705, "b": 12.462, "c": 8.146, "beta": 94.73}, "sites": [["V", "8f", 0.1261, 0.2328, 0.4117], ["Se", "4e", 0, 0.0852, 0.25], ["Se", "8f", 0.0599, 0.1512, 0.9609], ["Se", "8f", 0.1011, 0.3109, 0.1093], ["Se", "8f", 0.1658, 0.341, 0.676], ["Se", "8f", 0.2396, 0.4139, 0.4441]], "relaxed_in": "r²SCAN+rVV10", "starting_structure": "a calculated one from the Materials Project"}, "values": {"binding_energy_from_the_valence_band_top_eV": 54.1, "binding_energy_shift_eV": 1.0, "initial_state_part_eV": 0.69, "screening_part_eV": 0.31, "binding_energy_from_the_valence_band_top_by_site_eV": {"Se1": 53.86, "Se2": 54.16, "Se3": 53.9, "Se4": 54.21, "Se5": 54.25}, "binding_energy_shift_by_site_eV": {"Se1": 0.76, "Se2": 1.06, "Se3": 0.8, "Se4": 1.11, "Se5": 1.15}, "initial_state_part_by_site_eV": {"Se1": 0.54, "Se2": 0.89, "Se3": 0.49, "Se4": 0.7, "Se5": 0.77}, "screening_part_by_site_eV": {"Se1": 0.22, "Se2": 0.17, "Se3": 0.32, "Se4": 0.42, "Se5": 0.39}, "counted_from": "the valence band's top", "reference_counted_from": "the Fermi level"}, "ground_state": {"method": "r²SCAN+rVV10", "program": "our DFT code", "energy_above_hull_meV_per_atom": 0, "magnetic_order": "antiferromagnetic"}, "run_times": {"this_property": ["Our DFT code, PBEsol+U DFPT permittivity and Born charges with their ground state (44 atoms, 36 k-points, further k-points of its own for the field's response, spin-polarised): 8.2 min on 16 vCPUs (AMD EPYC).", "pydefect, image-charge correction: 2 s on 4 vCPUs (AMD EPYC).", "Its runs, timed or not, include those on its reference."]}}